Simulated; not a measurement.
{"formula": "Li3PaV2S6", "space_group": "C2/m", "property": "magnetic ordering temperature, exchange couplings and magnons", "method": {"name": "r²SCAN linear response, with a classical Monte Carlo", "program": "The DFT code and UppASD 6.0.2"}, "notes": ["The spins are turned slightly, with all the electrons free to relax, and the energy is mapped on E = −Σ J e·e over pairs of unit vectors, so a positive J favours parallel spins.", "The Curie–Weiss temperature is much rougher than an ordering temperature, and can have the wrong sign where couplings compete.", "A coupling's neighbours are the number of such pairs that an atom of its first site has, on average.", "With the same couplings, quantum spins S would have mean-field and Curie–Weiss temperatures (S + 1)/S times as large as these classical ones.", "The values leave out spin–orbit coupling.", "The remaining notes are on the crystal's structure and ground state.", "Few compounds of Pa have been made, so a missing competing phase is likelier than usual.", "With spin–orbit coupling a gap in r²SCAN is usually too narrow, so it needn't be nearer the real one than the gap without.", "r²SCAN can choose the wrong magnetic order, or give one to a crystal that really has none."], "caution": "The crystal's structure or ground state is in some doubt; see the notes after the results.", "structure": {"cell": {"a": 6.267, "b": 10.852, "c": 6.542, "beta": 108.53}, "sites": [["Li", "2a", 0, 0, 0], ["Li", "4g", 0, 0.3322, 0], ["Pa", "2d", 0, 0.5, 0.5], ["V", "4h", 0, 0.1665, 0.5], ["S", "4i", 0.232, 0, 0.7417], ["S", "8j", 0.2459, 0.1742, 0.2595]], "relaxed_in": "r²SCAN", "starting_structure": "a calculated one from the Alexandria database"}, "values": {"neel_temperature_K": null, "mean_field_temperature_K": 270, "curie_weiss_temperature_K": -254, "model_keeps_the_order": null, "magnon_bandwidth_meV": null, "mean_spins_with_what_they_induce_μB": {"V": 2.84}, "chief_couplings": [{"pair": "V–V", "distance_Å": 3.62, "neighbours": 3, "spins": "opposed", "J_meV": -24.5}, {"pair": "V–V", "distance_Å": 6.27, "neighbours": 6, "spins": "parallel", "J_meV": 0.6}, {"pair": "V–V", "distance_Å": 7.24, "neighbours": 3, "spins": "opposed", "J_meV": 2.4}, {"pair": "V–V", "distance_Å": 7.48, "neighbours": 4, "spins": "half opposed", "J_meV": -0.4}]}, "ground_state": {"method": "r²SCAN", "program": "dft", "energy_above_hull_meV_per_atom": 0, "magnetic_order": "antiferromagnetic"}, "notes_on_the_results": {"notes": ["In this calculation it is an insulator.", "All of one atom's couplings add up to: V +69.4 meV. In such a sum each counts as positive where it favours this order. The model fades them out between 7 and 14 Å, and each sum is of the faded ones, though the chief couplings are given whole. In the model, parallel spins lie 68 meV per spin above this order, with the structure held.", "Cooled in UppASD, the model ends in a collinear state that may be only another domain of the calculated order, 0.20 meV per spin below this order. That gain is 0.6% of the cooled state's energy. In that state the V–V pairs at 7.48 Å that are parallel in this order have a mean cosine of −1.00, and the V–V pairs at 7.48 Å that are opposed in this order have a mean cosine of +1.00.", "In a classical Monte Carlo (UppASD) the cooled state orders at 78 K, against 270 K in mean field. Since that state may not be the calculated order, only the mean-field figure, which is nearly the same for both, is given as a value. In one direction the order has next to no stiffness, so the Monte Carlo's figure depends much on the shape of the sample that was simulated, and isn't given as a value.", "The response is on a k-mesh of 100 points, with a smearing of 0.05 eV.", "The remaining notes are on the crystal's structure and ground state.", "Without a U, the gap in r²SCAN of a compound with moments on an open d shell can be several times too narrow."]}, "run_times": {"this_property": ["r²SCAN single point (12 atoms, 84 k-points, spin-polarised, light settings): 9 s on 4 vCPUs (AMD EPYC).", "r²SCAN single point with exchange couplings (12 atoms, 100 k-points, spin-polarised): 3.1 min on 16 vCPUs (Intel Xeon).", "UppASD, classical Heisenberg Monte Carlo temperature scan with the model's ground state (2 spins and 108 couplings per cell, supercells of some thousands of spins): 2.6 min on 2 vCPUs (AMD EPYC).", "Together these used 56 vCPU-minutes."]}}